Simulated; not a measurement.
{"formula": "Ti2Ni9Rh", "space_group": "P4/mmm", "property": "magnetic ground state among collinear orders", "method": {"name": "r²SCAN", "program": "dft", "known_error": "On metals of V to Ni other than oxides and halides in our tests, it told rightly whether a magnet has a net moment or is an antiferromagnet in 82 of 96, made strong magnets' net moments 14% too large on average, and gave moments to 13 of 22 that have no magnetic order. Its competing phases and elements may have used any of our builds. Put on one zero, their energies agreed within 0.13 meV per atom in nine of ten, but about one magnetic run in fifty ended in another state."}, "notes": ["The moments are spins alone, and a site's is that within a sphere whose radius is about 0.4 of its atom's shortest bond.", "A label such as Ni1 counts that element's sites, in the structure's order.", "Plain r²SCAN's moments in the antiferromagnetic metals that we tested were about right where the measured ones are large, but 1 to 2 μB too high where those are about 2 μB or less. Plain r²SCAN also gives moments, small or large, to many metals that have no magnetic order."], "caution": "Some of these results are doubtful; see the notes after them.", "values": {"magnetic_order": "antiferromagnetic", "kind_of_order_is_decided_in_this_method": false, "net_moment_μB_per_formula_unit": 0.0, "site_moments_μB": {"Ti": [0.07, -0.07], "Ni1": [0.75, -0.75], "Ni3": [0.04, -0.04], "Ni4": [0.49, -0.49], "Rh": [0.94, -0.94]}, "list_of_orders": [{"order": "the ground state's order (spins opposed in none of the Ni1–Rh pairs at 2.52 Å, none of the Ni4–Ni4 pairs at 2.52 Å and 1/5 at 7.14 Å)", "energy_meV_per_magnetic_atom": -1.1}, {"order": "parallel spins", "energy_meV_per_magnetic_atom": 0}, {"order": "spins opposed in half of the Ni1–Rh pairs at 2.52 Å, half of the Ni4–Ni4 pairs at 2.52 Å and none at 7.14 Å (0.2 to 0.5 μB on Ni and 0.5 μB on Rh)", "energy_meV_per_magnetic_atom": 26}]}, "structure": {"cell": {"a": 3.57, "c": 10.782}, "sites": [["Ti", "2g", 0, 0, 0.3332], ["Ni", "1c", 0.5, 0.5, 0], ["Ni", "2e", 0, 0.5, 0.5], ["Ni", "2h", 0.5, 0.5, 0.3351], ["Ni", "4i", 0, 0.5, 0.1685], ["Rh", "1a", 0, 0, 0]], "relaxed_in": "r²SCAN", "starting_structure": "a calculated one from the Alexandria database"}, "ground_state": {"method": "r²SCAN", "program": "dft", "energy_above_hull_meV_per_atom": 85}, "notes_on_the_results": {"notes": ["By their coarse meshes of k-points, the list's energies can be several meV off.", "The magnetic order is undecided, since the lowest states are too close to rank with confidence. One of them has a net moment of 3.3 μB per formula unit, and the values are for another. Spins are parallel out to 6.71 Å, and opposed in 1/5 of the Ni4–Ni4 pairs at 7.14 Å and in none of the Ni1–Rh pairs at 7.57 Å. The spins form (001) layers 1.8 to 7.1 Å apart, three up and three down.", "This is the lowest state found from 24 collinear starts. The list's distances and energies, per magnetic atom, are from rougher runs with fewer k-points, on the structure relaxed from parallel spins. With the full k-points, and relaxed only where that promised a gain, this state lies 0.4 meV per magnetic atom below parallel spins. Relaxing this order promised next to no gain, so its structure is the one to which the parallel start relaxed. The list leaves out further states, from +30 up. The atoms that count as magnetic here are 5/9 of the Ni and all of the Rh.", "The ground state leaves out spin–orbit coupling, which is strong on Rh, and can change or remove the moments, and with them the order and any gap."]}}